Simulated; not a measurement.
{"formula": "Sc2TeO6", "space_group": "P4_2/mnm", "property": "point defect", "of": {"defect": "C on O's site", "site": ["O", "4f", 0.2889, 0.2889, 0]}, "method": {"name": "HSE06 supercell at one k-point, with the atoms held where r²SCAN left them after a search in PBEsol, and corrected for its size", "program": "VASP 6.6.1, with our DFT code for the band gap and the permittivities, and pydefect 0.10.1 for the correction"}, "notes": ["VASP then ran HSE06 on seven of the defect's structures and on the perfect cell, with the atoms held. Those are the states that were stable in r²SCAN or might become so, and the hybrid hasn't tested any other charge. The valence-band top is the perfect cell's highest level, moved by r²SCAN's step from its k-point to the true top, and the gap of 4.3 eV is HSE06's by our DFT code. These values leave out spin–orbit coupling, which hardly changes the ground state's gap.", "The remaining notes are on the crystal's structure and ground state.", "The gap in r²SCAN is typically 20 to 30% too narrow, by our tests."], "caution": "Some of these results are doubtful; see the notes after them.", "structure": {"cell": {"a": 4.739, "c": 9.46}, "sites": [["Sc", "4e", 0, 0, 0.3351], ["Te", "2a", 0, 0, 0], ["O", "4f", 0.2889, 0.2889, 0], ["O", "8j", 0.3117, 0.3117, 0.3463]], "relaxed_in": "r²SCAN", "starting_structure": "a calculated one from the Alexandria database"}, "values": {"host_band_gap_eV": 4.35, "stable_charges": [4, 2, 1, -2], "further_charges_may_be_stable": true, "transition_levels": [{"charges": "+4/+2", "above_valence_band_eV": 2.04, "below_conduction_band_eV": 2.31}, {"charges": "+2/+1", "above_valence_band_eV": 2.4, "below_conduction_band_eV": 1.95}, {"charges": "+1/-2", "above_valence_band_eV": 2.91, "below_conduction_band_eV": 1.44}]}, "ground_state": {"method": "r²SCAN", "program": "our DFT code", "energy_above_hull_meV_per_atom": 11, "magnetic_order": "none"}, "notes_on_the_results": {"notes": ["Charges from +4 to −2 were calculated, in a supercell of 72 atoms whose images lie 9.5 Å apart. There, at one mean-value k-point, away from Γ, VASP relaxed 28 defect structures with PBEsol, and then, with r²SCAN, the best at each charge that the defect held. A relaxation stops, often at its first step in the second functional, once it is predicted to gain under 4 meV more in the first or 8 meV in the second, and that gain is counted. One that runs out of steps may have up to 50 meV left. The size correction (after Kumagai and Oba) uses a static permittivity of 14.7 to 15.6 by axis. Of two sites it is on the one that is lowest at a charge of −2, by 0.07 eV in PBEsol. Its other charges were started only there, and on another site its levels may differ.", "As the Fermi level rises through the gap, the defect's charge goes from +4 to +2, then +1, then −2. (+4/+2) lies 2.04 eV above the valence-band top and 2.31 eV below the conduction-band bottom. It takes more than one electron at once (negative U), and there the charge +3 lies 0.37 eV higher. (+2/+1) lies 2.40 eV above the valence-band top and 1.95 eV below the conduction-band bottom. (+1/−2) lies 2.91 eV above the valence-band top and 1.44 eV below the conduction-band bottom. It takes more than one electron at once (negative U), and there the charge 0 lies 0.72 eV higher and −1 lies 0.04 eV higher.", "Counting from the valence-band top, the study from r²SCAN's energies, in the same gap, has (+4/+2) at 2.02 eV; (+2/+1) at 2.44 eV; (+1/−2) at 2.94 eV.", "At a charge of −2, it has 3 O at 1.28 Å, where O had 1 Te at 1.94 Å and 2 Sc at 2.11 Å (of which 2 Sc are now 2.64 to 4.31 Å away and 1 Te is now 3.11 Å away), and lies 2.3 Å off the site, and 2 O atoms have moved 0.9 to 1.1 Å off their sites. At a charge of +1, with one unpaired electron and 85% of the atoms' spin on one Te and four O, it has 3 O at 1.27 to 1.30 Å, where O had 1 Te at 1.94 Å and 2 Sc at 2.11 Å (of which 2 Sc are now 2.66 to 4.21 Å away and 1 Te is now 3.08 Å away), and lies 2.3 Å off the site, and 2 O atoms have moved 0.8 to 1.0 Å off their sites. At a charge of +2, it has 3 O at 1.27 to 1.33 Å, where O had 1 Te at 1.94 Å and 2 Sc at 2.11 Å (of which 2 Sc are now 2.71 to 4.05 Å away and 1 Te is now 3.05 Å away), and lies 2.2 Å off the site, and one O atom has moved 1.0 Å towards the defect's site. At a charge of +4, it has 3 O at 1.28 to 1.32 Å, where O had 1 Te at 1.94 Å and 2 Sc at 2.11 Å (of which 2 Sc are now 2.73 to 3.34 Å away and 1 Te is now 2.89 Å away), and lies 1.9 Å off the site, and one O atom has moved 2.5 Å towards the defect's site.", "At a charge of −1, HSE06 leaves a force of 1.5 eV/Å, net of any in the perfect cell, on an atom of a localised state that misses being stable by 0.04 eV, so that state might gain up to some tenths of an eV by relaxing.", "No charge more positive than +4 was calculated, though it may reach one, so a level may be missing. At a charge of −2, +1 and +2 it has moved so far that it is really an interstitial beside a vacancy. Only the nearest neighbours are listed, so longer bonds may be left out.", "HSE06 often makes so wide a gap too narrow, by a few tenths of an eV or, in the widest, by over 2 eV, so levels may lie further from one edge or both than is given, and one just inside the true gap may be missed.", "The remaining notes are on the crystal's structure and ground state.", "The crystal lies 11 meV per atom above another structure of this formula, one from the Materials Project in space group P321."], "on_the_method": {"known_error": "Only two deep acceptors' levels were checked, which were 0.06 and 0.13 eV deeper than measured."}}, "run_times": {"this_property": ["Our DFT code, r²SCAN single point (18 atoms, 75 k-points): 12 s on 4 vCPUs (Intel Xeon).", "Our DFT code, HSE06 single point with band energies (18 atoms, 32 k-points, bands at 1 k-point): 21 s on 16 vCPUs (AMD EPYC).", "Our DFT code, r²SCAN single point with band energies (18 atoms, 108 k-points, bands at 4 k-points): 21 s on 4 vCPUs (Intel Xeon).", "Our DFT code, r²SCAN DFPT Γ-point phonons, permittivity and Born charges with their ground state (18 atoms, 75 k-points, further k-points of its own for the field's response): 21 s on 16 vCPUs (AMD EPYC).", "pydefect, finite-size charge corrections, 35 runs: 1 to 3 s each on 4 vCPUs, summing to 83 s.", "Its runs, timed or not, include those on the perfect crystal, and the semilocal search for the defect's structures."]}}